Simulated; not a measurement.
{"formula": "ZnAs", "space_group": "Pbca", "property": "point defect", "of": {"defect": "Sn on As's site"}, "method": {"name": "HSE06 supercell at one k-point, with the atoms held where r²SCAN left them after a search in PBEsol, and corrected for its size", "program": "VASP 6.6.1, with our DFT code for the band gap and the permittivities, our DFT code for the step to the valence-band top, and pydefect 0.10.1 for the correction", "known_error": "Only two deep acceptors' levels were checked, which were 0.06 and 0.13 eV deeper than measured. Any check of this hybrid's levels against measurement, here or in the notes, used r²SCAN's step from the supercell's highest filled level to the valence-band top. None was repeated with the hybrid's own step, which is used here. That step is calculated in our DFT code, and is taken to be the same in VASP."}, "notes": ["Charges from +3 to −1 were calculated, in a supercell of 64 atoms whose images lie 11.4 Å apart. There, at one mean-value k-point, away from Γ, VASP relaxed 16 defect structures with PBEsol, and then, with r²SCAN, the best at each charge that the defect held. A relaxation stops, often at its first step in the second functional, once it is predicted to gain under 4 meV more in the first or 8 meV in the second, and that gain is counted. One that runs out of steps may have up to 50 meV left. The size correction (after Kumagai and Oba) uses a static permittivity of 21 to 25 by axis.", "Only the nearest neighbours are listed, so longer bonds may be left out."], "caution": "Some of these results are doubtful; see the notes after them.", "values": {"host_band_gap_eV": 0.9, "stable_charges": [0, -1], "transition_levels": [{"charges": "0/-1", "above_valence_band_eV": null, "below_conduction_band_eV": null}]}, "structure": {"cell": {"a": 5.676, "b": 7.24, "c": 7.563}, "sites": [["Zn", "8c", 0.0361, 0.1149, 0.1333], ["As", "8c", 0.1367, 0.5738, 0.8991]], "relaxed_in": "r²SCAN", "starting_structure": "a measured one from the Crystallography Open Database"}, "ground_state": {"method": "r²SCAN", "program": "our DFT code", "energy_above_hull_meV_per_atom": 23, "magnetic_order": "none"}, "notes_on_the_results": {"notes": ["VASP then ran HSE06 on three of the defect's structures and on the perfect cell, with the atoms held. Those are the states that were stable in r²SCAN or might become so, and the hybrid hasn't tested any other charge. The valence-band top is the perfect cell's highest level, moved by HSE06's own step from its k-point to the true top, and the gap of 0.9 eV is HSE06's by our DFT code. The step from the perfect cell's highest filled level to the valence-band top is 0.58 eV, by two HSE06 runs in our DFT code on r²SCAN's structures: the perfect supercell at its one k-point, and the crystal's own cell on a k-mesh. Having only one k-point shifts that level, usually downwards through the exact exchange, and counting the step from it cancels that error.", "A carrier is widely spread in the hybrid. In so small a cell its exchange with itself and the size correction then make its level too deep, so that isn't settled. In our tests such acceptors came out 0.15 to 0.35 eV deeper than measured.", "As the Fermi level rises through the gap, the defect's charge goes from 0 to −1. (0/−1) isn't settled, and came out 0.03 eV above the valence-band top and 0.88 eV below the conduction-band bottom. No positive state was found to be stable in the gap (though the crossing (+1/0) lies only 0.20 eV inside the valence band).", "Counting from the valence-band top, the study from r²SCAN's energies, in the same gap, has (0/−1) shallow, under 0.01 eV from the valence-band top by a hydrogen-like model.", "At a charge of −1, it has 4 Zn at 2.57 to 2.69 Å and 1 As at 2.63 Å, where As had 1 As at 2.43 Å and 4 Zn at 2.47 to 2.66 Å. At a charge of 0, with one unpaired electron, it has 4 Zn at 2.59 to 2.74 Å and 1 As at 2.62 Å, where As had 1 As at 2.43 Å and 4 Zn at 2.47 to 2.66 Å.", "At a charge of 0 a carrier has a wide orbital, which in so small a cell gains up to 0.11 eV too much by exchange with itself, so it may be bound that much less.", "The remaining notes are on the crystal's structure and ground state.", "At its size, the gap in r²SCAN is typically 20 to 40% too narrow, by our tests, and can be under half the real one."]}, "run_times": {"this_property": ["Our DFT code, r²SCAN single point (16 atoms, 36 k-points): 6 s on 4 vCPUs (Intel Xeon 6975P-C).", "Our DFT code, HSE06 single point with band energies (16 atoms, 54 k-points, bands at 7 k-points): 4.7 min on 16 vCPUs (AMD EPYC).", "Our DFT code, r²SCAN single point with band energies (16 atoms, 64 k-points, bands at 4 k-points): 10 s on 4 vCPUs (Intel Xeon 6975P-C).", "Our DFT code, r²SCAN DFPT Γ-point phonons, permittivity and Born charges with their ground state (16 atoms, 72 k-points, 336-point k-mesh for the density and further k-points of its own for the field's response): 9 s on one H100 GPU.", "pydefect, finite-size charge corrections, 20 runs: 2 to 3 s each on 4 vCPUs (AMD EPYC), summing to 50 s.", "Our DFT code, HSE06 single point of the perfect supercell for the step to the valence-band top (64 atoms, 1 k-point): 13 s on 16 vCPUs (Intel Xeon).", "Our DFT code, HSE06 single point with band edges for the step to the valence-band top (16 atoms, 80 k-points): 18 s on 16 vCPUs (Intel Xeon).", "Its runs, timed or not, include those on the perfect crystal, and the semilocal search for the defect's structures."]}}